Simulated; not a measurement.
{"formula": "RbGa(SeO4)2", "space_group": "P-3", "property": "spin–orbit splittings at the band edges", "method": {"name": "r²SCAN with spin–orbit coupling", "program": "dft", "known_error": "In our tests on 11 semiconductors with no atom heavier than tellurium, r²SCAN's split-off energies were typically 5% under the measured ones (in Carrier and Wei, arXiv:cond-mat/0403409), while its gaps are usually too narrow, and its spin splittings have had only one test against measurement (Sakano et al., arXiv:1205.3005)."}, "notes": ["The bands, and so the gap, were made self-consistent with spin–orbit coupling, with no atom moved.", "The crystal has an inversion, which with time reversal keeps every level twofold, so no band's spins are split.", "The remaining notes are on the crystal's structure and ground state.", "The gap in r²SCAN is typically 20 to 30% too narrow, by our tests."], "values": {"r²SCAN_gap_without_the_coupling_eV": 4.02, "r²SCAN_gap_with_the_coupling_eV": 4.01, "valence_top_at": "A", "conduction_bottom_at": "Γ", "valence_spin_splitting_meV": 0, "valence_spin_splitting_coefficient_α_eV_Å": 0, "conduction_spin_splitting_meV": 0, "conduction_spin_splitting_coefficient_α_eV_Å": 0}, "structure": {"cell": {"a": 4.948, "c": 8.611}, "sites": [["Rb", "1a", 0, 0, 0], ["Ga", "1b", 0, 0, 0.5], ["Se", "2d", "1/3", "2/3", 0.3021], ["O", "2d", "1/3", "2/3", 0.1144], ["O", "6g", 0.0345, 0.3336, 0.3634]], "relaxed_in": "r²SCAN", "starting_structure": "a calculated one from the Alexandria database"}, "ground_state": {"method": "r²SCAN", "program": "dft", "energy_above_hull_meV_per_atom": 0, "magnetic_order": "none"}, "notes_on_the_results": {"notes": ["Without the coupling, neither edge is a threefold level that lies clear of the other bands, so no split-off energy is given."]}, "run_times": {"this_property": ["r²SCAN+SOC single point with band energies (12 atoms, 75 k-points, with a search for the band edges over many further k-points): 8 s on 16 vCPUs (AMD EPYC)."]}}